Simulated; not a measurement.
{"formula": "Ni2NbBO6", "space_group": "Pnma", "property": "band gap and magnetic moments under pressure", "method": {"name": "r²SCAN+U (U = 2.4 eV on Ni), from cells of slightly less and more volume with the shape and atoms relaxed, at 0 K", "program": "dft", "known_error": "In our tests of r²SCAN on nine mostly stiff crystals without moments, the gap's dE/d ln V was on average 1.0 eV from the measured one and its dE/dP 7 meV per GPa, though a soft crystal's error per GPa can be many times that, and those tests say nothing of a magnet's slopes."}, "notes": ["The remaining notes are on the crystal's structure and ground state.", "In our tests on oxides of divalent Mn or Ni, the gap in r²SCAN with a U was mostly too narrow, by up to 1.8 eV.", "r²SCAN+U can choose the wrong magnetic order, or give one to a crystal that really has none."], "caution": "Some of these results are doubtful; see the notes after them.", "values": {"gap_slope_with_pressure_meV_per_GPa": -5.2, "gap_slope_with_log_volume_eV": 1.0, "least_direct_gap_slope_with_log_volume_eV": 1.0, "log_moment_slope_with_log_volume": 0.05, "hydrostatic_bulk_modulus_GPa": 193}, "structure": {"cell": {"a": 10.091, "b": 8.633, "c": 4.496}, "sites": [["Ni", "8d", 0.1354, 0.0701, 0.0207], ["Nb", "4c", 0.4195, 0.25, 0.0251], ["B", "4c", 0.2261, 0.25, 0.5909], ["O", "4c", 0.0844, 0.25, 0.7168], ["O", "4c", 0.2271, 0.25, 0.2721], ["O", "8d", 0.0393, 0.5836, 0.7587], ["O", "8d", 0.2081, 0.6158, 0.2404]], "relaxed_in": "r²SCAN+U (U = 2.4 eV on Ni)", "starting_structure": "a measured one from the Crystallography Open Database"}, "ground_state": {"method": "r²SCAN+U", "program": "dft", "energy_above_hull_meV_per_atom": 0, "band_gap_eV": 3.34, "magnetic_order": "antiferromagnetic"}, "notes_on_the_results": {"notes": ["With 2% less and more volume (steps of 0.02 in ln V), and the shape and atoms relaxed, in the same magnetic order, the pressure changes by +4.04 and −3.68 GPa, which is a bulk modulus of 193 GPa. Each 1% of volume changes a by 0.29%, b by 0.41% and c by 0.29%.", "The r²SCAN+U gap changes by −22 meV when squeezed and by +18 meV when stretched, so dE/d ln V is 1.00 eV and dE/dP is −5.2 meV per GPa.", "The gap stays direct, so the least direct gap has nearly the same slope.", "The integral of the spin density's size, which is 0.39 μB per atom, changes by −0.11% when squeezed and by +0.10% when stretched, so d ln m/d ln V is 0.05.", "A slope of under 1 eV in the volume is within the method's error, so even its sign is unsure."]}, "run_times": {"this_property": ["r²SCAN+U relaxation in a fixed cell, 6 runs (40 atoms, 108 k-points, spin-polarised): from 75 s (3 steps) to 2.6 min (6 steps) on 16 vCPUs (AMD EPYC), summing to 13 min.", "r²SCAN+U single point with band energies, 3 runs (40 atoms, 108 k-points, bands at 59 k-points, spin-polarised): 57 to 84 s each on 16 vCPUs (AMD EPYC), summing to 3.4 min.", "Together these used 4.2 vCPU-hours."]}}